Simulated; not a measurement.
{"formula": "Sr2AlGeP", "space_group": "P2_1/m", "property": "surface energy and band edges", "of": {"face": "(1 0 -1)", "termination": "Ge, with Sr at 0.74 Å beneath it as cut"}, "method": {"name": "r²SCAN+rVV10 on a slab, with HSE06 for the band edges that are marked so", "program": "dft", "known_error": "In our tests on ten faces, ionisation energies were on average 0.4 eV off in HSE06 and 0.8 in r²SCAN, and up to 1.1 and 1.7 too low (MgO), and seven faces' affinities 0.3 and 0.4 eV off on average, and up to 0.9 and 1.2; the surface energy is untested."}, "notes": ["The cut breaks 14.0 Sr–Ge (3.47 to 3.56 Å) bonds per nm², for the two new faces together.", "The slab is bare and stoichiometric. A learned potential (PET-OMat) chose its cut and starting positions, from which r²SCAN+rVV10 relaxed it, with its middle held. A reconstruction may have been missed."], "caution": "The crystal's structure or ground state is in some doubt; see the notes after the results.", "structure": {"cell": {"a": 7.521, "b": 4.246, "c": 9.296, "beta": 107.16}, "sites": [["Sr", "2e", 0.176, 0.25, 0.4004], ["Sr", "2e", 0.2295, 0.25, 0.9625], ["Al", "2e", 0.5078, 0.25, 0.7311], ["Ge", "2e", 0.6812, 0.25, 0.3031], ["P", "2e", 0.8235, 0.25, 0.8238]], "relaxed_in": "r²SCAN+rVV10", "starting_structure": "a calculated one from the Alexandria database", "slab": {"atoms": 30, "thickness_A": 19.9, "surface_cell": {"a": 4.25, "b": 10.09, "gamma": 90.0}}}, "values": {"surface_energy_J_per_m2": 0.73, "ionisation_energy_eV": 3.14, "electron_affinity_eV": 2.73, "ionisation_energy_hse06_eV": 3.24, "electron_affinity_hse06_eV": 2.56, "gap_at_face_eV": 0.41, "tensile_surface_stress_averaged_over_directions_N_per_m": -1.1, "outer_atoms_move_out_from_slab_middle_A": {"Ge": -0.47}}, "ground_state": {"method": "r²SCAN+rVV10", "program": "dft", "energy_above_hull_meV_per_atom": 47, "magnetic_order": "none"}, "notes_on_the_results": {"notes": ["The remaining notes are on the crystal's structure and ground state.", "In r²SCAN+rVV10, a gap as narrow as this crystal's is often half the real one, or less."]}, "run_times": {"this_property": ["The learned potential PET-OMat, first guess at the structure, which DFT may not use (10 atoms): 8 s on 4 vCPUs (Intel Xeon).", "The learned potential PET-OMat, screening and relaxations of candidate slabs, 3 runs (at most 128 atoms): from 28 s (1 face) to 3.0 min (14 faces) on 16 vCPUs (Intel Xeon), summing to 4.2 min.", "r²SCAN+rVV10 relaxation in a fixed cell, 6 runs (18 k-points, cell with vacuum): from 9 s (20 atoms, 4 steps) to 35 s (30 atoms, 5 steps) on 16 vCPUs (AMD EPYC), summing to 2.2 min.", "r²SCAN+rVV10 single point, 7 runs: from 7 s (10 atoms, 140 k-points) to 21 s (30 atoms, 28 k-points, cell with vacuum) on 16 vCPUs, summing to 1.7 min.", "r²SCAN+rVV10 single point, 5 runs: from 15 s (10 atoms, 112 k-points) to 26 s (20 atoms, 8 k-points, cell with vacuum) on 4 vCPUs, summing to 1.7 min.", "r²SCAN+rVV10 single point with band energies, 3 runs (30 atoms, cell with vacuum): from 30 s (28 k-points, bands at 21 k-points) to 65 s (28 k-points, bands at 26 k-points) on 16 vCPUs, summing to 2.1 min.", "r²SCAN+rVV10 single point with band energies, 2 runs (10 atoms, bands at 1 k-point): 11 s (48 k-points) and 14 s (72 k-points) on 4 vCPUs (Intel Xeon).", "HSE06 single point with band energies (10 atoms, 48 k-points, bands at 4 k-points): 16 s on 16 vCPUs (AMD EPYC).", "HSE06 single point, 3 runs (20 atoms, cell with vacuum): from 24 s to 66 s (both of those: 8 k-points) on 16 vCPUs, summing to 2.3 min.", "Together these used 3.6 vCPU-hours.", "These runs were for 3 cuts of its faces together."]}}